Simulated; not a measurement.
{"formula": "CuGaOS", "space_group": "P2_1/c", "property": "point defect", "of": {"defect": "Fe on Cu's site"}, "method": {"name": "HSE06 supercell at one k-point, with the atoms held where r²SCAN left them after a search in PBEsol, and corrected for its size", "program": "VASP 6.6.1, with our DFT code for the band gap and the permittivities, and pydefect 0.10.1 for the correction", "known_error": "Twelve levels of V to Ni in five semiconductors, none an oxide or halide, lay 0.2 eV too near the valence band on average and up to 0.75."}, "notes": ["Charges from +3 to −1 were calculated, in a supercell of 64 atoms whose images lie 10.5 Å apart. There, at one mean-value k-point, away from Γ, VASP relaxed 26 defect structures with PBEsol, and then, with r²SCAN, the best at each charge that the defect held. A relaxation stops, often at its first step in the second functional, once it is predicted to gain under 4 meV more in the first or 8 meV in the second, and that gain is counted. One that runs out of steps may have up to 50 meV left. The size correction (after Kumagai and Oba) uses a static permittivity of 8.4 to 11.0 by axis, from our DFT code's perturbation theory with r²SCAN. That functional gives this crystal a direct gap of only 0.44 eV, so the permittivity is a rough one, from a coarse k-mesh that avoids the points of high symmetry.", "Where Fe has a partly filled d or f shell, its levels are less sure, since its structures and spins come from semilocal functionals, and a hybrid too can misplace such a shell.", "Only the nearest neighbours are listed, so longer bonds may be left out.", "The remaining notes are on the crystal's structure and ground state.", "r²SCAN puts Cu's and Ag's filled d levels too high, so such a compound's gap is typically 0.6 to 1.1 eV too narrow, and can close."], "structure": {"cell": {"a": 8.685, "b": 5.255, "c": 5.884, "beta": 86.36}, "sites": [["Cu", "4e", 0.0231, 0.2452, 0.4938], ["Ga", "4e", 0.3911, 0.0846, 0.6725], ["O", "4e", 0.468, 0.1907, 0.3785], ["S", "4e", 0.1461, 0.5139, 0.2384]], "relaxed_in": "r²SCAN", "starting_structure": "a calculated one from the Open Quantum Materials Database"}, "values": {"host_band_gap_eV": 1.34, "stable_charges": [1, 0], "transition_levels": [{"charges": "+1/0", "above_valence_band_eV": 1.26, "below_conduction_band_eV": 0.08}]}, "ground_state": {"method": "r²SCAN", "program": "our DFT code", "energy_above_hull_meV_per_atom": 90, "magnetic_order": "none"}, "notes_on_the_results": {"notes": ["VASP then ran HSE06 on three of the defect's structures and on the perfect cell, with the atoms held. Those are the states that were stable in r²SCAN or might become so, with any other spin that lay lowest in PBEsol but that neither of the two could hold, and the hybrid hasn't tested any other charge. The valence-band top is the perfect cell's highest level, moved by r²SCAN's step from its k-point to the true top, and the gap of 1.3 eV is HSE06's by our DFT code.", "As the Fermi level rises through the gap, the defect's charge goes from +1 to 0. (+1/0) lies 1.26 eV above the valence-band top and 0.08 eV below the conduction-band bottom. No negative state was found to be stable in the gap.", "Counting from the valence-band top, the study from r²SCAN's energies, in the same gap, has (+1/0) at 1.06 eV.", "At a charge of +1, with four unpaired electrons and 91% of the atoms' spin on one Fe, it has 4 S at 2.36 Å and 3 Cu at 2.66 to 2.74 Å, where Cu had 4 S at 2.28 to 2.44 Å and 2 Cu at 2.61 to 2.71 Å. At a charge of 0, with three unpaired electrons and 94% of the atoms' spin on one Fe, it has 4 S at 2.31 to 2.36 Å and 3 Cu at 2.65 to 2.73 Å, where Cu had 4 S at 2.28 to 2.44 Å and 2 Cu at 2.61 to 2.71 Å.", "In HSE06 some of the charge is in a band at a charge of +3, so that state is left out."]}, "run_times": {"this_property": ["Our DFT code, r²SCAN single point (16 atoms, 36 k-points): 6 s on 4 vCPUs (AMD EPYC 9R45).", "Our DFT code, HSE06 single point (16 atoms, 75 k-points): 1.7 min on 16 vCPUs (Intel Xeon).", "Our DFT code, r²SCAN single point with band energies (16 atoms, 80 k-points, bands at 4 k-points): 20 s on 4 vCPUs (Intel Xeon).", "Our DFT code, r²SCAN DFPT permittivity and Born charges with their ground state (16 atoms, 32 k-points): 90 s on 16 vCPUs (AMD EPYC).", "Our DFT code, r²SCAN DFPT Γ-point phonons with their ground state (16 atoms, 32 k-points): 19 min on 16 vCPUs (Intel Xeon).", "pydefect, finite-size charge corrections, 30 runs: 2 to 4 s each on 4 vCPUs, summing to 83 s.", "Its runs, timed or not, include those on the perfect crystal, and the semilocal search for the defect's structures."]}}